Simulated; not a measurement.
{"formula": "CsMgPuSe3", "space_group": "Cmcm", "property": "relaxed structure and formation energy", "method": {"name": "r²SCAN+rVV10", "program": "dft", "known_error": "On compounds of Pa to Cm in our tests, with or without rVV10, it missed over 50 measured formation enthalpies by 0.07 to 0.08 eV per atom and 147 volumes by 2.2% on average."}, "notes": ["A learned potential took the relaxation's first steps, and DFT finished it. No distortion of lower symmetry was looked for, except any that an order of spins or orbitals brings, so the crystal may be unstable against one.", "The values with spin–orbit coupling rest on a further run, with no atom moved and the spins started along c. All the others leave it out. With Pa to Cm we haven't tested the coupling's effect on the formation energy against measurement, and it can differ much between functionals and between programs.", "The hull is built from a list of measured and predicted phases of these elements, in the same method. Most of those were relaxed by a learned potential and then loosely by DFT, which in a few left the potential's cell as it was.", "In our tests the cohesive energies of Th to Cm missed by up to 1 eV per atom.", "The density takes Pu's mass number as 244.", "A label such as Se1 counts that element's sites, in the structure's order.", "The formation energy is relative to bcc Cs, hcp Mg, distorted δ-Pu (not its usual form, antiferromagnetic in r²SCAN+rVV10, unlike the real metal) and trigonal Se.", "Our list of phases has no other structure of this formula, so none was compared.", "A partly filled 5f shell has several states in r²SCAN, and a calculation can end in one that is up to 0.1 eV per atom above the lowest, with another gap and another ranking of the magnetic orders.", "The moments on plutonium are the spins alone, without the orbital moment, which opposes the spin and is usually as large or larger. The real moments on plutonium, and their order, may be quite different, or they may vanish. With five 5f electrons plutonium's real moment is about 1 μB at most, and with six it is zero, so a larger spin here doesn't mean a larger real moment.", "Plutonium has no stable isotope, so this crystal is radioactive.", "With spin–orbit coupling a gap in r²SCAN+rVV10 is usually too narrow, so it needn't be nearer the real one than the gap without.", "r²SCAN+rVV10 can choose the wrong magnetic order, or give one to a crystal that really has none."], "caution": "Some of these results are doubtful; see the notes after them.", "structure": {"cell": {"a": 4.359, "b": 15.621, "c": 11.316}, "sites": [["Cs", "4c", 0, 0.2593, 0.25], ["Mg", "4c", 0, 0.5377, 0.25], ["Pu", "4a", 0, 0, 0], ["Se", "4c", 0, 0.9456, 0.25], ["Se", "8f", 0, 0.3806, 0.5566]], "relaxed_in": "r²SCAN+rVV10", "before_relaxation": {"source": "a calculated one from the Alexandria database", "space_group": "Cmcm", "cell": {"a": 4.351, "b": 16.135, "c": 11.37}, "sites": [["Cs", "4c", 0, 0.2586, 0.25], ["Mg", "4c", 0, 0.5358, 0.25], ["Pu", "4a", 0, 0, 0], ["Se", "4c", 0, 0.9449, 0.25], ["Se", "8f", 0, 0.3845, 0.556]]}}, "values": {"formation_energy_eV_per_atom": -1.699, "energy_above_hull_meV_per_atom": 13, "cohesive_energy_eV_per_atom": 4.1, "band_gap_eV": 1.07, "gap_is_direct": false, "least_direct_gap_eV": 1.08, "density_g_per_cm3": 5.5, "volume_Å3_per_atom": 32.11, "magnetic_order": "antiferromagnetic", "kind_of_order_is_decided_in_this_method": true, "net_moment_μB_per_formula_unit": 0.0, "formation_energy_with_spin_orbit_eV_per_atom": -1.68, "band_gap_with_spin_orbit_eV": 0.78, "dimensions_of_bonding": 3, "is_polar": false, "nearest_neighbours_Å": {"Mg–Se": 2.53, "Pu–Se": 2.94, "Cs–Se": 3.64}, "neighbours": {"Cs": "8 Se (2 at 3.64, 4 at 3.78 and 2 at 3.95 Å)", "Mg": "4 Se (2 at 2.53 and 2 at 2.61 Å) [MgSe₄ tetrahedron, angles 106 to 119°]", "Pu": "6 Se (4 at 2.94 and 2 at 2.95 Å) [PuSe₆ octahedron, angles 84 to 96°]", "Se1": "2 Mg at 2.61 Å (113° apart), 2 Pu at 2.95 Å and 2 Cs at 3.64 Å", "Se2": "1 Mg at 2.53 Å, 2 Pu at 2.94 Å and 3 Cs (2 at 3.78 and 1 at 3.95 Å)"}, "shortest_distances_of_other_pairs_Å": {"Mg–Pu": 3.62}, "lowest_mixture_of_other_formulas": [{"formula": "CsPuSe2", "space_group": "P6_3/mmc", "share_of_atoms": 0.667, "formation_energy_eV_per_atom": -1.832, "structure_is_from": "Alexandria"}, {"formula": "MgSe", "space_group": "Fm-3m", "share_of_atoms": 0.333, "formation_energy_eV_per_atom": -1.473, "structure_is_from": "the Materials Project"}], "energy_above_that_mixture_meV_per_atom": 13}, "notes_on_the_results": {"notes": ["Through its 4 Se, Mg shares edges with 4 Pu, and corners with 2 Mg (Mg–Se–Mg 113°). Through its 6 Se, Pu shares edges with 4 Mg and 2 Pu, and corners with 2 Pu (Pu–Se–Pu 147°). That count leaves out Cs.", "Its gap is called direct or indirect in the zone of the magnetic cell, which is twice as large as the crystal's primitive cell and folds its bands. r²SCAN puts the filled 5f levels of plutonium too high and the empty ones too low, so the real gap may be much wider than r²SCAN's.", "Its band edges weren't searched for again with spin–orbit coupling, so its gap with that may be too wide."]}, "run_times": {"relaxation_and_ground_state": ["The learned potential PET-OMat, first guess at the structure, which DFT may not use (12 atoms): 7 s on 4 vCPUs (AMD EPYC).", "r²SCAN+rVV10 single point (12 atoms, 24 k-points, spin-polarised): 2.8 min on 4 vCPUs (Intel Xeon).", "r²SCAN+rVV10 single point, 16 runs (spin-polarised): from 23 s (12 atoms, 81 k-points, light settings) to 3.5 min (24 atoms, 40 k-points, light settings) on 16 vCPUs (Intel Xeon), summing to 24 min.", "r²SCAN+rVV10 relaxation, 2 runs (spin-polarised): 4.3 min (12 atoms, 81 k-points, 7 steps) and 10 min (24 atoms, 32 k-points, 5 steps) on 16 vCPUs (Intel Xeon).", "r²SCAN+rVV10 single point with band energies, 4 runs (24 atoms, spin-polarised): from 2.5 min (8 k-points, bands at 15 k-points) to 3.9 min (72 k-points, bands at 63 k-points) on 16 vCPUs (Intel Xeon), summing to 14 min.", "r²SCAN+rVV10+SOC single point with band energies (24 atoms, 8 k-points, bands at 15 k-points): 22 min on 16 vCPUs (Intel Xeon).", "Together these used 20 vCPU-hours."]}}